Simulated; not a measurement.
{"formula": "PdSn2", "space_group": "I4_1/acd", "property": "relaxed structure and ground state", "method": {"name": "r²SCAN", "program": "VASP 6.6.1", "in_general": "The crystal is relaxed with density functional theory in VASP, a plane-wave PAW code, using r²SCAN, a meta-GGA functional, with spin. DFT starts from a learned potential's guess (PET-MAD or PET-OMat) where that lies near the starting structure, and from the starting structure too where the guess goes far. A few collinear magnetic orders are tried wherever a moment survives, and the relaxation keeps the starting symmetry unless such an order lowers it. All this is at 0 K, for perfectly ordered crystals, without zero-point energy, spin–orbit coupling, a Hubbard U or long-range dispersion forces. VASP gives the energies, forces and stresses, and our own optimiser moves the atoms and the cell, with the stress corrected for the finite cutoff.", "caveats": ["Grey tin, the reference for Sn, really lies about 0.02 eV per atom below white tin, the metal (Mehl et al., arXiv:2010.07168), and r²SCAN makes that 0.13. So a metal's formation energy can be about 0.1 eV too high for each Sn atom, as our fit to measured intermetallics also finds, with a wide scatter. That changes its energy above competing phases only as far as elemental Sn is one of those competing phases."]}, "notes": ["Grey tin, the reference for Sn, really lies about 0.02 eV per atom below white tin, the metal (Mehl et al., arXiv:2010.07168), and r²SCAN makes that 0.13. So a metal's formation energy can be about 0.1 eV too high for each Sn atom, as our fit to measured intermetallics also finds, with a wide scatter. That changes its energy above competing phases only as far as elemental Sn is one of those competing phases."], "structure": {"origin_choice": 2, "cell": {"a": 6.542, "c": 24.58}, "sites": [["Pd", "16d", 0, 0.25, 0.3168], ["Sn", "16e", 0.2508, 0, 0.25], ["Sn", "16f", 0.1585, 0.4085, 0.125]], "relaxed_in": "r²SCAN", "starting_structure": "a measured one from the Crystallography Open Database", "before_relaxation": {"space_group": "I4_1/acd", "origin_choice": 2, "cell": {"a": 6.491, "c": 24.353}, "sites": [["Pd", "16d", 0, 0.25, 0.3167], ["Sn", "16e", 0.2474, 0, 0.25], ["Sn", "16f", 0.1578, 0.4078, 0.125]]}}, "values": {"volume_Å3_per_atom": 21.91, "density_g_per_cm3": 8.68, "formation_energy_eV_per_atom": -0.331, "cohesive_energy_eV_per_atom": 3.84, "band_gap_eV": 0.0, "magnetic_order": "none"}, "measured": ["Measured at an unlisted temperature: a = 6.491 Å and c = 24.353 Å (Solid State Sciences 6, 147, 2004; COD 1536200). The relaxed volume is 2.5% larger. In the measured cell, the relaxed fractional coordinates put every atom within 0.03 Å of its measured place."], "notes_on_the_results": {"notes": ["Relaxed PdSn₂: space group I4_1/acd, 24 atoms in the primitive cell, 21.91 Å³ per atom, 8.68 g/cm³", "Neighbours: Pd has 8 Sn (2 at 2.83, 2 at 2.84 and 4 at 2.85 Å) and 1 Pd at 2.86 Å. Sn1 has 4 Pd (2 at 2.83 and 2 at 2.84 Å) and 6 Sn (2 at 3.19 and 4 at 3.27 Å). Sn2 has 4 Pd at 2.85 Å and 3 Sn (1 at 2.93 and 2 at 3.19 Å).", "Formation energy: −0.331 eV per atom, from fcc Pd (space group Fm-3m, ferromagnetic in r²SCAN, unlike the real metal; the moments lower it by about 10 meV per atom) and grey Sn (space group Fd-3m).", "Cohesive energy: 3.84 eV per atom, from free atoms. The elements' own are Pd 4.09, Sn 3.22. These all leave out spin–orbit coupling, which usually lowers a free atom's energy more than a bound one's, and so would probably lower the crystal's cohesive energy by up to about 0.20 eV per atom.", "Magnetism: no moments. No lower state came from starting with parallel spins.", "Band gap (r²SCAN): none, so it is a metal. The density of states at the Fermi level, averaged over about 0.1 eV, is 0.37 per eV per atom."]}, "run_times": {"this_calculation": ["The learned potential PET-MAD, first guess at the structure, which DFT may not use (24 atoms): 11 s on 4 vCPUs (AMD EPYC).", "VASP, r²SCAN single point (24 atoms, 9 k-points, spin-polarised, light settings): 18 min on 4 vCPUs (AMD EPYC).", "VASP, r²SCAN single point, 3 runs (24 atoms): from 11 min (75 k-points, spin-polarised, light settings) to 29 min (75 k-points, light settings) on 16 vCPUs (Intel Xeon), summing to 53 min.", "The learned potential PET-OMat, finite-difference Hessian to precondition DFT's relaxation (24 atoms): 8 s on 4 vCPUs (Intel Xeon).", "VASP, r²SCAN relaxation (24 atoms, 75 k-points, 3 steps): 29 min on 16 vCPUs (AMD EPYC).", "VASP, r²SCAN single point with band energies (24 atoms, 100 k-points, bands at 49 k-points): 3.1 h on 16 vCPUs (Intel Xeon).", "Together these used 72 vCPU-hours."]}}